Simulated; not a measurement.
{"formula": "HfNF", "space_group": "P2_1/c", "property": "refractive index and optical absorption", "method": {"name": "r²SCAN by independent particles, moved to HSE06's gap, without excitons, local fields, phonons or spin–orbit coupling", "program": "dft", "known_error": "In our tests on 54 crystals with direct gaps over 1.2 eV, it missed the refractive index measured below the gap by 3% on average, while Abbe numbers were about a quarter too high, and absorption near the edge was often only half the measured."}, "notes": ["The onsets share the error of HSE06's gap. In our tests on 150 semiconductors to which it gave 1 to 4 eV, HSE06 missed the measured gap by 0.3 eV on average, and was up to about 1 eV too narrow in ionic ones.", "The remaining notes are on the crystal's structure and ground state.", "The gap in r²SCAN is typically 20 to 30% too narrow, by our tests."], "structure": {"cell": {"a": 5.315, "b": 5.29, "c": 5.367, "beta": 99.92}, "sites": [["Hf", "4e", 0.1781, 0.0198, 0.2843], ["N", "4e", 0.0378, 0.747, 0.5086], ["F", "4e", 0.4518, 0.1658, 0.6632]], "relaxed_in": "r²SCAN", "starting_structure": "a calculated one, made by putting other elements into a structure from the Materials Project or the Crystallography Open Database and relaxing it with the learned potential PET-OMat"}, "values": {"refractive_index_at_long_wavelengths": 2.23, "electronic_permittivity": 4.99, "refractive_index_at_589_nm": 2.31, "refractive_index_at_589_nm_by_polarisation": {"perpendicular to the bc plane": 2.0, "along c": 2.43, "along b": 2.47}, "birefringence_at_long_wavelengths": 0.405, "birefringence_at_589_nm": 0.473, "abbe_number": 22, "onset_of_direct_absorption_at_1_per_μm_eV": 4.15, "onset_above_band_gap_eV": 0.48, "onset_of_direct_absorption_at_10_per_μm_eV": 4.3, "direct_absorption_at_589_nm_per_μm": 0, "efficiency_of_an_ideal_solar_cell_0.5_μm_thick_by_direct_absorption_percent": 0.0}, "ground_state": {"method": "r²SCAN", "program": "dft", "energy_above_hull_meV_per_atom": 0, "magnetic_order": "none"}, "notes_on_the_results": {"notes": ["Every transition is moved up by 0.78 eV, which makes the least direct gap 4.15 eV, as in HSE06. The band gap in HSE06 is 3.67 eV, and without phonons nothing is absorbed between the two.", "The transition across r²SCAN's least direct gap, at Γ, is allowed: its Kane energy 2|p|²/m is 2.70 eV, as a mean over polarisations.", "Some polarisation reaches 1 per μm at 4.15 eV, and at 5.16 eV all of them do, a spread of 1.01 eV. The first polarisation lies along b and the last perpendicular to the bc plane, 90° apart.", "Up to 11 eV, the mean ε₂, smoothed, has peaks of 5.0 at 4.6 eV, 4.5 at 5.8 eV, 5.8 at 8.3 eV and 5.2 at 9.7 eV."]}, "run_times": {"this_property": ["HSE06 single point with band energies (12 atoms, 72 k-points, bands at 9 k-points): 34 s on 16 vCPUs (AMD EPYC).", "r²SCAN single point with independent-particle optics, 2 runs (12 atoms, 120 k-points): 18 s (1 k-point for the optics, 39 empty bands) and 8.2 min (54 empty bands) on 4 vCPUs (AMD EPYC).", "Together these used 43 vCPU-minutes."]}}